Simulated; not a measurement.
{"formula": "C16H16N2O2Pd", "space_group": "P2_1/c", "property": "Bader charges", "method": {"name": "r²SCAN+rVV10, with Bader's analysis of the density", "program": "our DFT code", "known_error": "In our tests on over 100 crystals, our DFT code's and VASP's mean charges of an element differed by 0.01 e in the median, and by about 0.3 e at most, in perchlorates, where our DFT code's match a calculation with all the electrons."}, "notes": ["Sites are numbered by element in the order of the structure's list, and are given only where an element's atoms differ by 0.05 e or more.", "A Bader charge is not an oxidation state: in a salt it's usually smaller, and in an alloy it also counts how the atoms share the space.", "Our own script averages the atoms' charges, and gives any maximum of the density on a bond between two like atoms of a non-metal or metalloid to those atoms.", "The remaining notes are on the crystal's structure and ground state.", "In a crystal of molecules, the gap in r²SCAN+rVV10 was typically 35 to 45% narrower than by G₀W₀ in our tests."], "structure": {"cell": {"a": 10.07, "b": 5.77, "c": 13.227, "beta": 120.8}, "sites": [["N", "4e", 0.1205, 0.1928, 0.9432], ["H", "4e", 0.1096, 0.1555, 0.6895], ["H", "4e", 0.1158, 0.6978, 0.8144], ["H", "4e", 0.2947, 0.5481, 0.511], ["H", "4e", 0.3514, 0.1699, 0.7175], ["H", "4e", 0.3714, 0.5575, 0.8581], ["H", "4e", 0.4438, 0.5995, 0.2775], ["H", "4e", 0.3954, 0.5229, 0.1336], ["H", "4e", 0.4636, 0.1687, 0.9573], ["Pd", "2a", 0, 0, 0], ["C", "4e", 0.0656, 0.101, 0.386], ["C", "4e", 0.0844, 0.5154, 0.1501], ["C", "4e", 0.16, 0.533, 0.858], ["C", "4e", 0.2024, 0.6276, 0.1471], ["C", "4e", 0.2598, 0.1169, 0.966], ["C", "4e", 0.3021, 0.0451, 0.3826], ["C", "4e", 0.3534, 0.2397, 0.9375], ["C", "4e", 0.3571, 0.5115, 0.1973], ["O", "4e", 0.1968, 0.6683, 0.6046]], "relaxed_in": "r²SCAN+rVV10", "starting_structure": "a measured one from the Crystallography Open Database"}, "values": {"mean_charges_e": {"N": -1.26, "H": 0.06, "Pd": 0.89, "C": 0.19, "O": -1.15}, "charges_of_unlike_sites_e": {"H1": 0.05, "H2": 0.08, "H3": 0.12, "H4": 0.04, "H5": 0.06, "H6": 0.03, "H7": 0.03, "H8": 0.05, "C1": 0.47, "C2": -0.02, "C3": -0.03, "C4": 0.71, "C5": 0.48, "C6": -0.04, "C7": -0.03, "C8": -0.03}, "mean_basin_volumes_Å3": {"N": 12.2, "H": 6.3, "Pd": 18.7, "C": 9.8, "O": 14.6}}, "ground_state": {"method": "r²SCAN+rVV10", "program": "our DFT code", "energy_above_hull_meV_per_atom": 189, "magnetic_order": "none"}, "notes_on_the_results": {"notes": ["The remaining notes are on the crystal's structure and ground state.", "Its volume ends 8% smaller than in the measured structure from which it began. The calculation leaves out thermal and zero-point expansion."]}, "run_times": {"this_property": ["Our DFT code, r²SCAN+rVV10 single point with Bader charges (74 atoms, 72 k-points): 24 s on 16 vCPUs (AMD EPYC)."]}}